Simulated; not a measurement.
{"what": "Modifying a surface, as before an etch: added N, on bare Ge(100), with buckled dimers (p(2×2))", "coverage": "4 N atoms in the cell, which is 3.1 per nm², or 1/2 for each (1×1) cell of the unreconstructed face", "series": "The coverage changes, through 2, 4, 8, 12 and 16 in the cell.", "method": "Plane-wave PAW DFT in our DFT code, with a smooth cutoff centred on 570 eV, a Γ-centred 3×3 mesh, a dipole correction, and Gaussian smearing of 0.02 eV, extrapolated to zero. Slabs and gases were relaxed in r²SCAN+rVV10. RPBE, rev-vdW-DF2 and HSE06 are single points on the r²SCAN+rVV10 structures and lattice, and of those only rev-vdW-DF2 has dispersion. The cell keeps the untreated lattice, so a modified layer can be strained. Energies have no zero-point, thermal or spin–orbit terms, and none is a barrier. Each slab's energy had a search for lower electronic states, spin-polarised ones included (a lighter one in HSE06). Each gas is the lowest of a few shapes, in each functional's own lowest spin, which needn't be the measured ground state.", "starting_surface": "Ge₅₆H₁₆, over 128.0 Å². The slab was cut from the bulk crystal, with 7 atomic layers and an H-capped back. The lowest 2 layers and their H are held. The p(2×2) buckling stands in for the real face's closely related c(4×2).", "search": "Basin hopping with short anneals, on the learned potentials PET-MAD-XS and PET-MAD-S (1.6), which have no spin, tried 5,216 structures, with the added atoms on the surface, in its bonds and beneath it. From the lowest, 200 more were tried on another learned potential. In at least one round the lowest there didn't count, as part of its layer had come off or stood too high. The lowest structures on like materials, at a neighbouring coverage (after a further search) and with other added elements were also tried here, first on a learned potential. The surface's own atoms could move, but none was added or lost. A structure didn't count if a molecule had come off, if two like added atoms had bonded, if one lay among the held atoms, or if it stood over 6 Å above the starting top. DFT calculated 18 of them and relaxed 6, with PET-MAD-S choosing the optimiser's steps. The lowest in this cell needn't be the real surface's form, nor one that it can reach.", "known_errors": "This kind's check against measurements passed for structures, and missed for energies and levels. In r²SCAN+rVV10, 25 bond lengths of adatoms on metals, Si and Ge were off by a mean 1.3% (0.03 Å), and the commonest site was right in all 30 layers, though for I on Ni(100) the lowest structure was a rebuilt one, and not the measured overlayer. It overbound H, O, Cl and I on metals by a mean 12% of the bond to the free atom (0.41 eV in 14 cases, against a mark of 8%), and by 28% in the four with a halogen. On those 14, rev-vdW-DF2 erred by 12% and RPBE by 5%. They take the lowest calculated coverage, which can be below the measured one. In r²SCAN+rVV10, eight changes of a work function, ionisation energy or electron affinity were off by a mean 38% (0.51 eV, against a mark of 25%), and 11 of 12 measured signs were right. The largest error was 87% (2.6 eV), for O on diamond, where the search found a rebuilt layer that the real surface needn't have. No binding energy was checked on a semiconductor. Against nine measured enthalpies of reactions among main-group gases, the bare electronic energies were off by a mean 2% (0.16 eV) in r²SCAN+rVV10, 8% in RPBE, 5% in rev-vdW-DF2 and 2% in HSE06. Against four of tungsten's fluorides, which also lack spin–orbit coupling, r²SCAN+rVV10 overbound by a mean 7% (0.9 eV). Removal energies haven't been checked against measurements, and aren't etch rates. They can jump by several eV between coverages, with how well the hole heals. Of about 1,600 whose remaining atoms another calculation also reached, a fifth were over 10% lower with the rest in its lowest known form. RPBE's removal energies can be far below the others'. In one test each on Si, TiN and HfO₂, relaxing the slabs in RPBE at its own volume raised them by 1, 5 and 19% (up to 0.65 eV), which closed under a fifth of that difference. A second search, twice as hard and from another seed, ended over 0.05 eV a cell above or below the first in 3 of 78 plain overlayers, and in 33 of 76 rebuilt layers. Those 33 differed by a median 3% of the mean reaction energy (0.04 eV), and four by over 10%. On the same structures and one k-point, VASP differed from our DFT code by a mean 0.7% in both 173 reaction energies (0.01 eV) and 100 removal energies (0.03 eV). Lower structures can still have been missed. A rebuilt layer's shift of levels depends on the structure that its search ended in, which all the methods share. In 76 such layers a second search moved it by a mean 22% (0.24 eV) in r²SCAN+rVV10, and by up to 2 eV, with a change of sign. It moved 78 plain overlayers' shifts by a mean 4%, and seven of those by 0.05 to 0.5 eV.", "lowest_structure_in_r²SCAN+rVV10": "Back bonds broken in the cell: 7. Added atoms that lie beneath a neighbour: 4. Atoms other than H, N, O, S and halogens that lie over 1.2 Å from the starting places that they best match: 1 Ge (up to 1.7 Å; 1 lifted by over 1.5 Å, and at most 1.5).", "reaction_energies_eV (negative is downhill)": [{"reaction": "1/2 N₂(g) → N(surface)", "mean_from_the_starting_surface": {"r²SCAN+rVV10": 0.11, "RPBE": 0.48, "rev-vdW-DF2": 0.15, "HSE06": 0.32}, "methods_on_its_sign": "they agree", "mean_from_2_to_4_in_the_cell": {"r²SCAN+rVV10": 0.02, "RPBE": 0.38, "rev-vdW-DF2": 0.06, "HSE06": 0.22}}, {"reaction": "N(g) → N(surface)", "mean_from_the_starting_surface": {"r²SCAN+rVV10": -4.68, "RPBE": -4.58, "rev-vdW-DF2": -5.01, "HSE06": -4.58}, "methods_on_its_sign": "they agree"}, {"reaction": "NH₃(g) → N(surface) + 3/2 H₂(g)", "mean_from_the_starting_surface": {"r²SCAN+rVV10": 1.1, "RPBE": 1.29, "rev-vdW-DF2": 0.99, "HSE06": 1.44}, "methods_on_its_sign": "they agree"}], "taking_off_an_atom": {"about": "The energy to take one atom of the surface into the gas, alone or with ligands from within 5 Å. PET-MAD-S ranked up to 12 unlike atoms that have enough within that reach, mostly with only their own and the nearest others, and DFT relaxed what the easiest of those left behind. That had no further search, so each value is an upper bound on its reaction's energy in this cell. A lone atom was taken from a modified site. Bonds and moves are net changes, since a like atom can drop into the hole. Only these products were tried.", "from_this_surface": [{"leaves_as": "Ge(g)", "its_unpaired_electrons_in_r²SCAN+rVV10": 2, "energy_eV": {"r²SCAN+rVV10": 4.92, "RPBE": 4.04, "rev-vdW-DF2": 4.56, "HSE06": 4.62}, "methods_on_the_sign": "they agree", "bonds_cut": {"Ge–Ge": 2, "Ge–N": 1}, "net_bonds_gained_by_the_rest": {"Ge–N": 1, "Ge–Ge": -1}, "atoms_tried": 6, "largest_move_of_the_rest_Å": 1.36}], "from_the_starting_surface": [{"leaves_as": "Ge(g)", "its_unpaired_electrons_in_r²SCAN+rVV10": 2, "energy_eV": {"r²SCAN+rVV10": 5.17, "RPBE": 4.04, "rev-vdW-DF2": 4.58, "HSE06": 4.93}, "methods_on_the_sign": "they agree", "bonds_cut": {"Ge–Ge": 3}, "atoms_tried": 4, "largest_move_of_the_rest_Å": 0.74}]}, "the_modified_layer": {"about": "All in r²SCAN+rVV10, as means over each group. For the surface's own atoms, two numbers are the values before and after the modification. Bonds are judged by distance. A back bond joins two of the starting surface's atoms, other than H and terminal groups, and counts as broken once it's 25% longer or another atom has gone into it. ICOHP (more negative for a stronger covalent bond, and not a bond energy) and the bond order ICOBI come from our DFT code's own, still provisional projection, and compare only between bonds of the same elements. Bader's charges are left out where their basins are in doubt. Löwdin's depend on the projection, and show only trends.", "added_atoms": [{"atoms": "4 N, bonded to 3 Ge, with at least one of those over 0.6 Å above it", "height_over_those_Å": 0.16, "Bader_charge_e": -1.55, "Löwdin_charge_e": -0.79, "N–Ge": {"length_Å": 1.885, "range_Å": [1.81, 1.92], "ICOHP_eV": -6.76, "ICOBI": 0.9}}], "lowest_and_highest_added_atom_over_the_starting_top_Å": [-0.94, -0.22], "mean_distance_to_the_nearest_like_added_atom_Å": {"N": 2.6}, "the_surface's_atoms": [{"atoms": "4 Ge, bonded to 1 N of the added atoms", "rise_Å": -0.01, "Bader_charge_e": [0.0, 0.59], "change_of_Löwdin_charge_e": 0.43, "back_bonds_an_atom": {"before": 3.5, "kept": 2.5, "broken": 1.0}, "kept_back_bonds": {"to": "Ge", "length_Å": [2.495, 2.521], "ICOHP_eV": [-4.83, -4.77], "ICOBI": [0.872, 0.846]}}, {"atoms": "3 Ge, bonded to 2 N of the added atoms", "rise_Å": 0.05, "Bader_charge_e": [-0.01, 1.01], "change_of_Löwdin_charge_e": 0.68, "back_bonds_an_atom": {"before": 3.7, "kept": 1.3, "broken": 2.3}, "kept_back_bonds": {"to": "Ge", "length_Å": [2.486, 2.456], "ICOHP_eV": [-4.8, -5.19], "ICOBI": [0.828, 0.824]}}, {"atoms": "1 lifted Ge, bonded to 2 N of the added atoms", "rise_Å": 1.52, "Bader_charge_e": [0.03, 1.04], "change_of_Löwdin_charge_e": 0.39, "back_bonds_an_atom": {"before": 3.0, "kept": 0.0, "broken": 3.0}}], "broken_back_bonds_in_the_cell": 7}, "levels_eV": {"about": "The edges are the highest filled and lowest empty levels on the mesh, from the vacuum over the top face. The whole slab's are often states of its untreated back, so the upper half's take only levels with a third or more of their weight above about the starting slab's middle, and can jump by 1 eV or more as a level crosses that share. They are a thin slab's, which may be surface states, and aren't the bulk's ionisation energy or electron affinity.", "edges": {"r²SCAN+rVV10": {"before": {"whole_slab": [-4.97, -4.65], "upper_half": [-4.97, -4.65]}, "after": {"whole_slab": [-4.89, -4.3], "upper_half": [-4.89, -4.3]}}, "HSE06": {"before": {"whole_slab": [-5.07, -4.41], "upper_half": [-5.07, -4.41]}, "after": {"whole_slab": [-4.97, -4.05], "upper_half": [-4.97, -4.05]}}}, "rise_of_the_vacuum_level_over_the_held_atoms'_potential": {"r²SCAN+rVV10": -0.06, "RPBE": -0.05, "rev-vdW-DF2": -0.03, "HSE06": -0.06}}, "other_structures": {"others_that_r²SCAN+rVV10_relaxed_to_within_0.01_to_0.2_eV_a_cell": 2}, "structure": {"about": "Relaxed in r²SCAN+rVV10, in Cartesian Å, and without its 48 deepest atoms.", "cell": [[11.313, 0.0, 0.0], [0.0, 11.313, 0.0], [0.0, 0.0, 29.0]], "added": ["N 4.21 10.42 11.46", "N 9.89 9.40 11.44", "N 2.67 8.47 10.74", "N 0.15 0.03 10.73"], "others": ["Ge 2.92 9.34 12.38", "Ge 11.19 10.46 12.37", "Ge 11.20 5.99 11.72", "Ge 2.92 2.58 11.68", "Ge 6.05 5.23 11.67", "Ge 4.64 0.86 11.28", "Ge 9.41 7.65 11.26", "Ge 7.77 3.61 10.88", "Ge 4.26 4.17 10.15", "Ge 7.18 6.95 10.15", "Ge 6.89 1.43 10.15", "Ge 10.00 4.41 10.09", "Ge 1.43 7.22 10.04", "Ge 1.40 1.27 10.04", "Ge 3.88 9.57 9.78", "Ge 10.25 10.24 9.78", "Ge 2.83 5.64 8.73", "Ge 0.01 2.84 8.70", "Ge 5.74 8.39 8.70", "Ge 8.40 0.09 8.66", "Ge 5.59 2.86 8.55", "Ge 8.52 5.67 8.53", "Ge 0.09 8.53 8.44", "Ge 2.74 11.27 8.44"]}, "run_times": ["r²SCAN+rVV10 relaxation of the starting surface in our DFT code, with other functionals' single points (72 atoms): 644 s on 16 vCPUs (AMD EPYC).", "r²SCAN+rVV10 relaxations of a gas in our DFT code, with other functionals' single points, 5 runs (1 to 4 atoms): 29 to 365 s each on 8 vCPUs (AMD EPYC, Intel Xeon).", "relaxations with the treatment undone, on the learned potential PET-MAD-S (1.6): 36 s on 16 vCPUs (Intel Xeon Platinum 8259CL).", "r²SCAN+rVV10 relaxations of the surfaces that products leave behind, in our DFT code, with other functionals' single points, 2 runs (71 to 75 atoms): 2,861 to 5,650 s each on 16 vCPUs (AMD EPYC, Intel Xeon).", "HSE06 single points in our DFT code, from r²SCAN+rVV10's states (71 atoms): 132 s on one H200.", "basin hopping on the learned potentials PET-MAD-XS and PET-MAD-S (1.6), 3 runs (76 atoms): 623 to 771 s each on 16 vCPUs (AMD EPYC, Intel Xeon).", "random changes to structures, with no calculation: 4 s on 4 vCPUs (AMD EPYC).", "relaxations with a learned potential, and not DFT, 4 runs (76 atoms): 1 to 12 s each on one shared H100.", "r²SCAN+rVV10 relaxations of a coverage's candidates in our DFT code, with other functionals' single points (76 atoms): 2,572 s on 16 vCPUs (AMD EPYC).", "HSE06 single points in our DFT code, from r²SCAN+rVV10's states (76 atoms): 4,043 s on 32 vCPUs (Intel Xeon)."]}